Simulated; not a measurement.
{"material": "A free film of monoclinic (P2₁/c) ZrO2 with (001) faces, 6 layers of cations thick, in a 2×1 cell, at its crystal's own lattice, bare, doped with 1 × (1 Nb for Zr and 1 N for O) in the cell", "series": ["A free film of ZrO2, 6 layers of cations thick, with 4 in each, at its crystal's own lattice, doped with 1 × (1 Nb for Zr and 1 N for O) in the cell. What changes is the phase and its face.", "A free film of monoclinic (P2₁/c) ZrO2 with (001) faces, 6 layers of cations thick, in a 2×1 cell, at its crystal's own lattice, bare, doped with 1 × (a dopant's neutral group) in the cell. What changes is the dopant.", "A free film of a compound in the phase monoclinic (P2₁/c) with (001) faces, 6 layers of cations thick, in a 2×1 cell, at its crystal's own lattice, bare, doped with 1 × (1 Nb for the host's cation and 1 N for O) in the cell. What changes is the compound."], "method": "Plane-wave PAW DFT in VASP 6.6.1, with static nuclei and a 600 eV cutoff, on a neutral periodic film of Zr23NbO47N with 14 Å of vacuum and a dipole correction. It was cut from the crystal's r²SCAN+rVV10 structure (indexed on a cell of 5.130, 5.234 and 5.291 Å at 90.0°, 99.1° and 90.0°), with a face of 10.259 × 5.234 Å at 90.0°. Energies are on a 1×2 k-mesh that is shifted off Γ. Levels are on a 1×2 one with Γ, which can miss a band's edge, and so are HSE06's energies, as differences from r²SCAN+rVV10's. One-shot HSE06 is HSE06's energy and levels on r²SCAN+rVV10's orbitals, without self-consistency. There is no vibrational energy, substrate or electrode. The cell has 24 cation sites, 4 in each layer, so the dopants aren't dilute. At each depth the learned potential PET-MAD, with an electrostatic term of ours, searched their sites and surroundings, from the undoped film's r²SCAN+rVV10 structure. The dopants stay in the named layers of cations, or for an anion beside them, and anything that only balances their charge may lie about a layer further. The middle is only 2 layers under a face's, so it isn't the bulk. It is both central layers, which dopants may share, so the sign of the vacuum's step there can depend on which the search took. r²SCAN+rVV10 relaxed the lowest few, with every atom free and steps from PET-MAD, and the other functionals' values are single points on the lowest that keeps the phase, or failing that the lowest. For the solution energy the undoped film takes up 1 cation of monoclinic NbON and gives off 1 cation of monoclinic ZrO2. By our own mark, a doped film keeps its phase if the bonds of the half of its cations that lie furthest from the dopants are, as vectors, within 0.16 Å of the undoped film's on average.", "known_errors": ["r²SCAN+rVV10's segregation energies, against 4 estimated from annealed surfaces (Y in ZrO2 and Al2O3, Ca in MgO and Mg in Al2O3): 143% off on average (our mark is 50%), and 3 are too large in size; 4 of 4 have the right sign. This missed our marks. Their trends across dopants, and the solution energies, are unchecked.", "The crystals' ionisation energies in HSE06, one-shot or self-consistent, against 9 from photoemission on oxides and GaN: 7% off on average (our mark is 10%), and 3 are too large in size; the changes between them are 71% off (mark 50%), and 24 of 27 go the right way. This missed our marks.", "A search with twice the effort, from another seed, found a lower form, by over 0.05 eV a cell, in 3 of 35 of the dopants' depths that keep their phase. The largest gain was 1.05 eV a cell, or 70% of their mean solution energy.", "In PBEsol, Quantum ESPRESSO's energies for each area differ from VASP's by 1.1% on average, in 82 of our bare films.", "On average over the 319 of our bare ZrO2 films that had both, one-shot HSE06 differs from self-consistent HSE06 by 0.2% in the energy for each area, +0.05 eV (+0.6%) in the ionisation energy and +0.12 eV (+2.4%) in the gap.", "A dopant's own empty level may be further off. One-shot gaps are wider than self-consistent ones by 10% in TiO2, 32% in CeO2, and within 5% of them in our other compounds that had both.", "A doped film often has several nearly tied forms, and which is lowest can change the vacuum's step by 1 eV, or as much as its whole size."], "thickness_at_the_crystal's_density_nm": 1.57, "segregation_energy_eV_per_Nb": {"about": "The film's energy with the dopants there, over that with them in its middle.", "in the top layer": {"r²SCAN+rVV10": -0.724, "r²SCAN": -0.728, "PBEsol": -0.684, "LDA": -0.695, "one-shot HSE06": -0.762, "methods_agree_on_the_sign": "yes"}, "in the second layer": {"r²SCAN+rVV10": -0.161, "r²SCAN": -0.192, "PBEsol": -0.079, "LDA": -0.032, "one-shot HSE06": -0.24, "methods_agree_on_the_sign": "yes"}}, "about_the_edges": "Against the vacuum beside each face. The film's own edges are its last filled and first empty levels, wherever in the film they lie.", "the_undoped_film's_own_edges_eV": {"r²SCAN+rVV10": {"top": {"ionisation_energy": 8.11, "electron_affinity": 3.84}, "bottom": {"ionisation_energy": 8.11, "electron_affinity": 3.84}, "gap": 4.27}, "one-shot HSE06": {"top": {"ionisation_energy": 8.86, "electron_affinity": 3.36}, "bottom": {"ionisation_energy": 8.87, "electron_affinity": 3.37}, "gap": 5.5}}, "about_the_sites": "Coordinations are Hoppe's effective ones, with their weighted bond lengths, and charges are Bader's.", "with_the_dopants": {"in the top layer": {"search": "PET-MAD relaxed 577 starts, of which 1 left the phase, and r²SCAN+rVV10 relaxed 3. Of PET-MAD's starts, 5 came from the forms that like dopants or hosts take. The others ended +0.02 and +0.09 eV from this one.", "r²SCAN+rVV10_change_in_the_bonds_far_from_them_A": 0.0, "that_change_in_each_layer_from_the_top_A": [0.09, 0.06, 0.02, 0.0, 0.0, 0.0], "solution_energy_eV_per_Nb": {"r²SCAN+rVV10": -0.18, "r²SCAN": -0.208, "PBEsol": -0.126, "LDA": -0.081, "one-shot HSE06": -0.199, "methods_agree_on_the_sign": "yes"}, "change_from_the_undoped_film_in_the_top's_vacuum_over_the_bottom's_eV": {"PBEsol": -0.26, "LDA": -0.27}, "the_film's_own_edges_eV": {"r²SCAN+rVV10": {"top": {"ionisation_energy": 7.55, "electron_affinity": 3.67}, "bottom": {"ionisation_energy": 7.84, "electron_affinity": 3.96}, "gap": 3.88}, "one-shot HSE06": {"top": {"ionisation_energy": 8.14, "electron_affinity": 3.22}, "bottom": {"ionisation_energy": 8.43, "electron_affinity": 3.5}, "gap": 4.92}}, "r²SCAN+rVV10_sites": [{"what": "Nb", "depth_under_the_top_layer_A": 0.06, "coordination": 4.3, "bond_A": 1.93, "bader_charge_e": 2.68}, {"what": "N", "depth_under_the_top_layer_A": 0.98, "distances_to_those_before_A": [1.98], "as": "1 N on 4 cations at 2.19 Å, -1.64 e"}]}, "in the second layer": {"search": "PET-MAD relaxed 736 starts, of which 1 left the phase, and r²SCAN+rVV10 relaxed 3. Of PET-MAD's starts, 5 came from the forms that like dopants or hosts take. The others ended +0.00 and +0.03 eV from this one.", "r²SCAN+rVV10_change_in_the_bonds_far_from_them_A": 0.02, "that_change_in_each_layer_from_the_top_A": [0.21, 0.24, 0.08, 0.03, 0.01, 0.01], "solution_energy_eV_per_Nb": {"r²SCAN+rVV10": 0.383, "r²SCAN": 0.328, "PBEsol": 0.479, "LDA": 0.582, "one-shot HSE06": 0.323, "methods_agree_on_the_sign": "yes"}, "change_from_the_undoped_film_in_the_top's_vacuum_over_the_bottom's_eV": {"PBEsol": 0.14, "LDA": 0.14}, "the_film's_own_edges_eV": {"r²SCAN+rVV10": {"top": {"ionisation_energy": 8.01, "electron_affinity": 4.23}, "bottom": {"ionisation_energy": 7.86, "electron_affinity": 4.08}, "gap": 3.77}, "one-shot HSE06": {"top": {"ionisation_energy": 8.65, "electron_affinity": 3.73}, "bottom": {"ionisation_energy": 8.5, "electron_affinity": 3.58}, "gap": 4.92}}, "r²SCAN+rVV10_sites": [{"what": "Nb", "depth_under_the_top_layer_A": 2.87, "coordination": 4.7, "bond_A": 1.954, "bader_charge_e": 2.71}, {"what": "N", "depth_under_the_top_layer_A": 1.68, "distances_to_those_before_A": [1.88], "as": "1 N on 3 cations at 2.08 Å, -1.54 e"}]}, "in the middle": {"search": "PET-MAD relaxed 577 starts, of which 6 left the phase, and r²SCAN+rVV10 relaxed 3. Of PET-MAD's starts, 4 came from the forms that like dopants or hosts take. The others ended +0.03 and +0.03 eV from this one.", "r²SCAN+rVV10_change_in_the_bonds_far_from_them_A": 0.02, "that_change_in_each_layer_from_the_top_A": [0.03, 0.06, 0.08, 0.04, 0.01, 0.01], "solution_energy_eV_per_Nb": {"r²SCAN+rVV10": 0.544, "r²SCAN": 0.52, "PBEsol": 0.558, "LDA": 0.614, "one-shot HSE06": 0.563, "methods_agree_on_the_sign": "yes"}, "change_from_the_undoped_film_in_the_top's_vacuum_over_the_bottom's_eV": {"PBEsol": -0.16, "LDA": -0.16}, "the_film's_own_edges_eV": {"r²SCAN+rVV10": {"top": {"ionisation_energy": 7.93, "electron_affinity": 4.25}, "bottom": {"ionisation_energy": 8.1, "electron_affinity": 4.42}, "gap": 3.68}, "one-shot HSE06": {"top": {"ionisation_energy": 8.56, "electron_affinity": 3.74}, "bottom": {"ionisation_energy": 8.73, "electron_affinity": 3.91}, "gap": 4.82}}, "r²SCAN+rVV10_sites": [{"what": "Nb", "depth_under_the_top_layer_A": 5.43, "coordination": 5.4, "bond_A": 2.023, "bader_charge_e": 2.72}, {"what": "N", "depth_under_the_top_layer_A": 6.29, "distances_to_those_before_A": [1.92], "as": "1 N on 4 cations at 2.19 Å, -1.55 e"}]}}, "r²SCAN+rVV10_structure_with_the_dopants_in_the_top_layer": {"cell_A": [[10.259, 0.0, 0.0], [0.0, 5.234, 0.0], [0.0, 0.0, 29.3]], "fractional_positions": {"O": "0.9302 0.1594 0.7612; 0.2125 0.1735 0.7591; 0.6903 0.6986 0.7583; 0.5006 0.2448 0.7537; 0.9449 0.6632 0.7077; 0.4493 0.7209 0.7038; 0.2147 0.3145 0.6773; 0.2273 0.8260 0.6740; 0.7092 0.7519 0.6692; 0.9757 0.2054 0.6687; 0.4699 0.2674 0.6641; 0.9768 0.7769 0.6138; 0.4752 0.8004 0.6116; 0.7765 0.2487 0.5965; 0.2765 0.2625 0.5927; 0.2365 0.7560 0.5846; 0.7391 0.7458 0.5831; 0.0348 0.2161 0.5706; 0.5406 0.2169 0.5701; 0.0140 0.7059 0.5222; 0.5148 0.7095 0.5213; 0.8167 0.2457 0.5064; 0.3185 0.2497 0.5043; 0.2785 0.7563 0.4959; 0.7804 0.7549 0.4933; 0.0827 0.2967 0.4786; 0.5826 0.2965 0.4779; 0.0552 0.7942 0.4304; 0.5628 0.7860 0.4295; 0.8572 0.2567 0.4169; 0.3597 0.2495 0.4156; 0.3200 0.7429 0.4074; 0.8223 0.7536 0.4025; 0.1208 0.2078 0.3884; 0.6199 0.2271 0.3868; 0.1217 0.7381 0.3364; 0.6200 0.7917 0.3324; 0.8882 0.2621 0.3302; 0.3755 0.1847 0.3266; 0.3798 0.6946 0.3223; 0.8757 0.7679 0.3117; 0.1578 0.2862 0.2950; 0.6514 0.3408 0.2930; 0.1027 0.7831 0.2455; 0.3910 0.8405 0.2404; 0.6704 0.8338 0.2393; 0.8995 0.2875 0.2388", "Zr": "0.0606 0.3521 0.7274; 0.8120 0.9427 0.7253; 0.3483 0.0743 0.7161; 0.8525 0.5146 0.6434; 0.3427 0.5622 0.6409; 0.6249 0.0491 0.6305; 0.1258 0.0444 0.6276; 0.8872 0.9533 0.5521; 0.3899 0.9669 0.5516; 0.6676 0.4621 0.5387; 0.1670 0.4603 0.5384; 0.4298 0.5447 0.4616; 0.9300 0.5417 0.4609; 0.2081 0.0395 0.4486; 0.7096 0.0479 0.4482; 0.4691 0.9585 0.3721; 0.9742 0.9608 0.3698; 0.2549 0.4435 0.3581; 0.7398 0.4835 0.3576; 0.2482 0.9329 0.2820; 0.0080 0.5165 0.2777; 0.7829 0.0700 0.2736; 0.5352 0.6531 0.2726", "Nb": "0.5919 0.4819 0.7201", "N": "0.7173 0.2542 0.6888"}}, "run_times": ["a crystal's r²SCAN+rVV10 relaxation in VASP, with steps from PET-MAD, 10 runs (12 to 24 atoms): 274 to 1,537 s each on 16 vCPUs (AMD EPYC, Intel Xeon).", "a search of the faces with the learned potential PET-MAD, 4 runs (36 to 72 atoms): 185 to 308 s each on 16 vCPUs (AMD EPYC, Intel Xeon).", "a film's r²SCAN+rVV10 relaxation in VASP, with steps from PET-MAD, 13 runs (36 to 72 atoms): 556 to 1,538 s each on 16 vCPUs (AMD EPYC, Intel Xeon).", "a crystal's r²SCAN+rVV10 relaxation in VASP, with steps from PET-MAD, 3 runs (12 atoms): 330 to 574 s each on 8 vCPUs (AMD EPYC, Intel Xeon).", "a search of the dopants' sites with the learned potential PET-MAD, 12 runs (72 atoms): 130 to 348 s each on 32 vCPUs (AMD EPYC, Intel Xeon).", "a search of the dopants' sites with the learned potential PET-MAD, 7 runs (72 atoms): 21 to 79 s each on 8 vCPUs (AMD EPYC, Intel Xeon).", "a film's single points in VASP, in r²SCAN+rVV10, r²SCAN, PBEsol and the LDA, with Bader's charges by critic2, 4 runs (72 atoms): 1,791 to 2,220 s each on 16 vCPUs (AMD EPYC).", "a film's one-shot HSE06 single point in VASP, after one in r²SCAN+rVV10, 4 runs (72 atoms): 1,153 to 1,255 s each on 16 vCPUs (AMD EPYC, Intel Xeon).", "a crystal's single points in VASP, in r²SCAN+rVV10, r²SCAN, PBEsol and the LDA, with Bader's charges by critic2, 2 runs (12 to 24 atoms): 319 to 558 s each on 8 vCPUs (AMD EPYC).", "a crystal's one-shot HSE06 single point in VASP, after one in r²SCAN+rVV10 (24 atoms): 138 s on 16 vCPUs (AMD EPYC).", "a crystal's one-shot HSE06 single point in VASP, after one in r²SCAN+rVV10, 2 runs (12 atoms): 162 to 197 s each on 8 vCPUs (AMD EPYC).", "a crystal's single points in VASP, in r²SCAN+rVV10, r²SCAN, PBEsol and the LDA, with Bader's charges by critic2 (12 atoms): 179 s on 16 vCPUs (AMD EPYC)."]}